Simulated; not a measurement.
{"formula": "KAu(SO4)2", "space_group": "C2/c", "property": "relaxed structure and formation energy", "method": {"name": "r²SCAN", "program": "dft", "known_error": "On oxides and halides in our tests, it missed measured formation enthalpies by 0.07 eV per atom and volumes by 1% on average. Its competing phases and elements may have used any of our builds. Put on one zero, their energies agreed within 0.13 meV per atom in nine of ten, but about one magnetic run in fifty ended in another state."}, "notes": ["A learned potential took the relaxation's first steps, and DFT finished it. No distortion of lower symmetry was looked for, except any that an order of spins or orbitals brings, so the crystal may be unstable against one.", "The values with spin–orbit coupling rest on a further run, with no atom moved. All the others leave it out.", "The hull is built from a list of measured and predicted phases of these elements, in the same method. Most of those were relaxed by a learned potential and then loosely by DFT, which in a few left the potential's cell as it was.", "In our tests the cohesive energies of 22 transition metals missed by 0.4 eV per atom on average, and a compound carries its elements' errors in proportion.", "A label such as O1 counts that element's sites, in the structure's order.", "The formation energy is relative to bcc K, fcc Au, orthorhombic S₈ and O₂ molecules.", "Our list of phases has no other structure of this formula, so none was compared.", "In our tests on compounds of Rh, Ir, Pd, Pt or Au with oxygen or a halogen, the gap in r²SCAN was typically 30 to 50% narrower than HSE06's, which may itself be too wide."], "structure": {"cell": {"a": 11.157, "b": 7.267, "c": 9.462, "beta": 118.41}, "sites": [["K", "4e", 0, 0.4759, 0.25], ["Au", "4a", 0, 0, 0], ["S", "8f", 0.199, 0.0174, 0.861], ["O", "8f", 0.1142, 0.112, 0.2171], ["O", "8f", 0.1479, 0.2017, 0.8207], ["O", "8f", 0.1581, 0.4881, 0.5844], ["O", "8f", 0.1731, 0.064, 0.495]], "relaxed_in": "r²SCAN", "before_relaxation": {"source": "a measured one from the Crystallography Open Database", "space_group": "C2/c", "cell": {"a": 11.099, "b": 7.242, "c": 9.411, "beta": 118.35}, "sites": [["K", "4e", 0, 0.4727, 0.25], ["Au", "4a", 0, 0, 0], ["S", "8f", 0.1993, 0.0157, 0.8606], ["O", "8f", 0.1142, 0.112, 0.2149], ["O", "8f", 0.1485, 0.2, 0.8208], ["O", "8f", 0.1577, 0.4887, 0.5842], ["O", "8f", 0.1713, 0.0648, 0.4929]]}}, "values": {"formation_energy_eV_per_atom": -1.326, "energy_above_hull_meV_per_atom": 0, "cohesive_energy_eV_per_atom": 4.07, "band_gap_eV": 1.92, "gap_is_direct": false, "least_direct_gap_eV": 1.98, "density_g_per_cm3": 4.22, "volume_Å3_per_atom": 14.06, "magnetic_order": "none", "formation_energy_with_spin_orbit_eV_per_atom": -1.333, "band_gap_with_spin_orbit_eV": 1.97, "least_direct_gap_with_spin_orbit_eV": 2.03, "dimensions_of_bonding": 3, "is_polar": false, "nearest_neighbours_Å": {"S–O": 1.43, "Au–O": 2.0, "K–O": 2.76}, "neighbours": {"K": "10 O at 2.76 to 3.29 Å [2 more O at 3.72 Å]", "Au": "4 O (2 at 2.00 and 2 at 2.01 Å) [AuO₄ square]", "S": "4 O at 1.43 to 1.55 Å", "O1 and O4": "1 S at 1.54 to 1.55 Å, 1 Au at 2.00 to 2.01 Å (S–O–Au 119°) and 1 K at 3.02 to 3.29 Å", "O2": "1 S at 1.43 Å and 1 K at 2.76 Å", "O3": "1 S at 1.44 Å and 2 K at 2.80 and 2.87 Å"}, "shortest_distances_of_other_pairs_Å": {"K–S": 3.63}, "lowest_mixture_of_other_formulas": [{"formula": "AuSO4", "space_group": "Pbca", "share_of_atoms": 0.5, "formation_energy_eV_per_atom": -0.924, "structure_is_from": "the Materials Project"}, {"formula": "K2S2O7", "space_group": "C2/c", "share_of_atoms": 0.458, "formation_energy_eV_per_atom": -1.808, "structure_is_from": "the Materials Project"}, {"formula": "O2", "space_group": "C2/m", "share_of_atoms": 0.042, "formation_energy_eV_per_atom": -0.028, "structure_is_from": "the Materials Project"}], "energy_above_that_mixture_meV_per_atom": -34}, "measured": ["Measured at an unlisted temperature: a = 11.099 Å, b = 7.242 Å, c = 9.411 Å and β = 118.35° (Zeitschrift für Naturforschung B 56, 1340, 2001; COD 7209389). The relaxed volume is 1.4% larger. In the measured cell, the relaxed fractional coordinates put every atom within 0.03 Å of its measured place.", "Measured: volume 13.87 Å³/atom (diffraction)."], "notes_on_the_results": {"notes": ["Through its 4 O, Au shares corners with 4 S. Through its 4 O, S shares corners with 2 Au. That count leaves out K.", "The relaxed crystal is itself among the listed phases, one from the Materials Project, and the Materials Project or the COD lists a sample in its space group.", "No moments survive from a start with parallel spins.", "The band gap is indirect, from the zone-boundary point k = (1, 0, 0) to Γ. The least direct gap lies at a point near k = (0, 0.63, 0). Here k is in the reciprocal axes of the conventional cell."]}, "run_times": {"relaxation_and_ground_state": ["r²SCAN single point, 2 runs (24 atoms): 9 s (36 k-points, spin-polarised) and 11 s (128 k-points) on 16 vCPUs (AMD EPYC).", "r²SCAN single point (24 atoms, 18 k-points): 13 s on 4 vCPUs (AMD EPYC).", "r²SCAN relaxation (24 atoms, 36 k-points, 8 steps): 14 s on 16 vCPUs (AMD EPYC).", "r²SCAN single point with band energies, 2 runs (24 atoms, 36 k-points): 9 s (bands at 28 k-points) and 14 s (bands at 79 k-points) on 16 vCPUs (AMD EPYC).", "r²SCAN+SOC single point with band energies (24 atoms, 18 k-points, bands at 12 k-points): 15 s on 16 vCPUs (AMD EPYC).", "Together these used 20 vCPU-minutes."]}}